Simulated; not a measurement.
{"formula": "KRhO2", "space_group": "R-3m", "property": "relaxed structure and formation energy", "method": {"name": "r²SCAN", "program": "dft", "known_error": "On oxides and halides in our tests, it missed measured formation enthalpies by 0.07 eV per atom and volumes by 1% on average. Its competing phases and elements may have used any of our builds. Put on one zero, their energies agreed within 0.13 meV per atom in nine of ten, but about one magnetic run in fifty ended in another state."}, "notes": ["A learned potential took the relaxation's first steps, and DFT finished it. No distortion of lower symmetry was looked for, except any that an order of spins or orbitals brings, so the crystal may be unstable against one.", "The hull is built from a list of measured and predicted phases of these elements, in the same method. Most of those were relaxed by a learned potential and then loosely by DFT, which in a few left the potential's cell as it was.", "In our tests the cohesive energies of 22 transition metals missed by 0.4 eV per atom on average, and a compound carries its elements' errors in proportion.", "The formation energy is relative to bcc K, fcc Rh and O₂ molecules.", "In our tests on compounds of Rh, Ir, Pd, Pt or Au with oxygen or a halogen, the gap in r²SCAN was typically 30 to 50% narrower than HSE06's, which may itself be too wide."], "caution": "Some of these results are doubtful; see the notes after them.", "structure": {"cell": {"a": 3.194, "c": 17.071}, "sites": [["K", "3a", 0, 0, 0], ["Rh", "3b", 0, 0, 0.5], ["O", "6c", 0, 0, 0.2233]], "relaxed_in": "r²SCAN", "before_relaxation": {"source": "a calculated one from the Alexandria database", "space_group": "R-3m", "cell": {"a": 3.254, "c": 17.193}, "sites": [["K", "3a", 0, 0, 0], ["Rh", "3b", 0, 0, 0.5], ["O", "6c", 0, 0, 0.2229]]}}, "values": {"formation_energy_eV_per_atom": -1.278, "energy_above_hull_meV_per_atom": 0, "cohesive_energy_eV_per_atom": 4.27, "band_gap_eV": 1.78, "gap_is_direct": false, "least_direct_gap_eV": 2.07, "density_g_per_cm3": 5.75, "volume_Å3_per_atom": 12.57, "magnetic_order": "none", "dimensions_of_bonding": 3, "is_polar": false, "nearest_neighbours_Å": {"Rh–O": 2.08, "K–O": 2.63}, "neighbours": {"K": "6 O at 2.63 Å", "Rh": "6 O at 2.08 Å [RhO₆ octahedron, angles 80 to 100°]", "O": "3 Rh at 2.08 Å and 3 K at 2.63 Å"}, "shortest_distances_of_other_pairs_Å": {"K–K": 3.19, "Rh–Rh": 3.19, "K–Rh": 3.39}, "lowest_mixture_of_other_formulas": [{"formula": "K2Rh3O6", "space_group": "C2/m", "share_of_atoms": 0.688, "formation_energy_eV_per_atom": -1.238, "structure_is_from": "Alexandria"}, {"formula": "K4RhO4", "space_group": "C2/m", "share_of_atoms": 0.281, "formation_energy_eV_per_atom": -1.33, "structure_is_by_analogy": true}, {"formula": "Rh", "share_of_atoms": 0.031}], "energy_above_that_mixture_meV_per_atom": -53}, "notes_on_the_results": {"notes": ["Through its 6 O, Rh shares edges with 6 Rh. That count leaves out K.", "Learned potentials relaxed some other structures of this formula and put them higher, and DFT didn't calculate them, so one may still be lower. The nearest is in space group Fd-3m, and is estimated to lie about 50 meV per atom higher.", "The relaxed crystal is itself among the listed phases, one built by analogy with a form of NaRhO₂.", "No moments survive from a start with parallel spins.", "The band gap is indirect, from a point near k = (0.1, 0, 1.17) to a point near k = (0.31, 0, 0.91). The least direct gap lies at a point near k = (0.25, 0, 0.89). Here k is in the reciprocal axes of the conventional cell."]}, "run_times": {"relaxation_and_ground_state": ["The learned potential PET-MAD, first guess at the structure, which DFT may not use (4 atoms): 13 s on 4 vCPUs (AMD EPYC).", "r²SCAN single point, 2 runs (4 atoms): 5 s (196 k-points, spin-polarised) and 6 s (864 k-points) on 4 vCPUs.", "r²SCAN relaxation (4 atoms, 196 k-points, 6 steps): 7 s on 4 vCPUs (AMD EPYC).", "r²SCAN single point with band energies, 3 runs (4 atoms, 196 k-points): from 4 s (bands at 12 k-points) to 8 s (bands at 48 k-points) on 4 vCPUs, summing to 18 s.", "Together these used 3.3 vCPU-minutes."]}}